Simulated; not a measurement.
{"molecule": "IrCl2(OH)", "what": "How dichloro(hydroxo)iridium ionises, takes up an electron and breaks into ions, in the gas", "formula": "HCl2IrO", "ligands": {"OH": "hydroxo"}, "about": "Each species is calculated as one molecule in vacuum, in its lowest form found. Molecules are chosen to fill series, and some have never been made.", "series": ["The ions of MCl2(OH), in the gas", "The ions of IrCl2X, in the gas", "The ions of IrClₙ(OH), in the gas", "The ions of IrCl₃₋ₙ(OH)ₙ, in the gas", "Ions by the loss of Cl from MCl2(OH), in the gas", "Ions by the loss of Cl from IrCl2X, in the gas", "Ions by the loss of Cl from IrClₙ(OH), in the gas", "Ions by the loss of OH from MCl2(OH), in the gas", "Ions by the loss of X from IrCl2X, in the gas", "Ions by the loss of OH from IrClₙ(OH), in the gas"], "method": {"program": "PySCF 2.15.1, with density fitting. Our own code converges most of its orbitals, by direct minimisation, moves the atoms, and does some of its sums in a faster order.", "structures": "Relaxed in ωB97X-D3(BJ) and def2-TZVP (def2-SVP on C and H past 12 atoms), with core potentials beyond Kr, and with diffuse s and p functions for an anion. Differences of its forces gave the harmonic vibrations. Hirshfeld's charges and spins rest on spherical, spin-restricted Hartree–Fock atoms in their ground configurations, with fractional fillings.", "search": "A neutral's shapes, conformers and spins were searched with the learned potential OrbMol-v2, and then with DFT. Each ion was relaxed in its likely spins, first in def2-SVP, from the neutral's structure, from forms that the potential proposed and, with up to 8 atoms, from stretched and bent ones. It's the lowest form that any start reached, even if its bonds changed. Other isomers weren't searched for, and may lie lower.", "energies": "Differences of single points on those structures, with all electrons and scalar relativity (X2C), in x2c-TZVPPall with diffuse s, p and d functions (on H, x2c-TZVPall with a diffuse s). Each electronic state is the lowest found in ωB97X-D3(BJ), and the other methods start from it. Open shells are unrestricted, and so is a singlet where that was found to lower it. The main method is ωB97M-V, whose VV10 term is added after convergence, and B2GP-PLYP is a double hybrid. Each species has the spin that is lowest in ωB97M-V, unless all three other functionals put another lower. PBE0, and r²SCAN more so, tend to spread a hole or an extra electron too widely, which makes such ions too stable. An anion counts only if it holds its electron, in ωB97M-V and at its own structure, since the energy of one that doesn't depends on the basis.", "CCSD(T)": "On BHandHLYP's determinant of the same state, in x2c-QZVPPall with diffuse s to f functions (on H, x2c-TZVPPall with diffuse s and p). The empty orbitals are cut to the natural ones with fillings over about 10⁻⁴, and MP2 adds the rest. The valence is correlated, with the outer core of groups 1 to 12 and the filled d shell of groups 13 and 14. It isn't extrapolated to a complete basis.", "shared_terms": "Every method's value includes the same spin–orbit shift, from two-component X2C with Boettger's screening, in a split-valence basis, with 30% exact and 70% non-collinear Slater exchange, whose spin part is scaled where a transition metal's spin would otherwise change. In tests that scaling itself lowered a state by up to 0.14 eV (2% of an ionisation energy), and which states had it isn't recorded. The shift can also miss much of a degenerate level's lowering, which matters most in small radicals of heavy metals. Adiabatic values and thresholds are for 0 K, with the same unscaled zero-point energies. Vertical ones have none. An affinity is positive where the anion lies below the neutral.", "neutrals_whose_search_was_refined_in_PBE0-D3(BJ)_in_dft": ["IrCl2", "OH"]}, "checks_against_measurements": ["On 24 measured vertical ionisation energies of transition metals' compounds (d⁰ and d¹⁰ halides and oxides, metallocenes and two carbonyls), ωB97M-V is off by a mean of 0.22 eV (2.3%), which passes the limit of 5% that was set beforehand, as do its trends. It had no case like this one, so this counts as unchecked.", "On 23 measured adiabatic ionisation energies of transition metals' compounds (small oxides, carbonyls, Cp compounds and three monofluorides), ωB97M-V is off by a mean of 0.22 eV (2.9%), which passes the limit of 5% that was set beforehand, as do its trends. It had no case like this one, so this counts as unchecked.", "On 36 measured adiabatic electron affinities of transition metals' compounds (mostly oxides and carbonyls, with only two halides), ωB97M-V is off by a mean of 0.20 eV (9.8%), which passes the limit of 12% that was set beforehand, as do its trends. It had no case like this one, so this counts as unchecked.", "On 14 measured vertical detachment energies (two thirds of them of metal halides' closed-shell anions), ωB97M-V is off by a mean of 0.13 eV (2.7%), but that is too few to judge. It gave no value for 1 more. Its mean signed error is -2.0%, and its largest is 0.22 eV. Its differences between related molecules are 17% off, and 5 of the 5 that are clearly not zero have the right sign. The other methods' mean errors are PBE0-D3(BJ) 11.1% on 14, r²SCAN-D4 15.0% on 14, B2GP-PLYP-D3(BJ) 5.4% on 14, CCSD(T) 1.2% on 14.", "On 16 measured thresholds of dissociative ionisation (of halomethanes, three hydrides and three carbonyls), ωB97M-V is off by a mean of 0.25 eV (2.1%), which passes the limit of 3% that was set beforehand, as do its trends. It had no case like this one, so this counts as unchecked.", "Vertical affinities and the other thresholds have no check of their own."], "check_of_the_search": "120 of these molecules, of up to 25 atoms, were drawn at random and calculated again from other starts, with twice the search. Of 63 main-group ones, 59 kept their ionisation energies and adiabatic affinity within 0.05 eV (about 0.5% of an ionisation energy), and in 1 a value changed by over 0.2 eV or only one search found the ion. Of 57 with a transition metal, 54 kept their ionisation energies and adiabatic affinity within 0.05 eV (about 0.5% of an ionisation energy), and in none a value changed by over 0.2 eV or only one search found the ion.", "check_in_a_second_code": "Psi4 1.11 repeated ωB97M-V's single points for 56 small molecules drawn at random, from its own first guess and with no search for the electronic state. Of 99 adiabatic ionisation energies and affinities, 88 agree within 0.02 eV (about 0.2% of an ionisation energy, or 1% of an affinity), and 9 differ by over 0.1 eV. In 8 of those Psi4's total energies are the higher, as they would be if it stopped in a higher state. The median difference is 0.3 meV. ", "doubts": ["Some of these results are doubtful; see the notes after them."], "ionisation": {"vertical_ionisation_energy": {"eV": {"ωB97M-V": 9.33, "PBE0-D3(BJ)": 9.12, "r²SCAN-D4": 8.84, "B2GP-PLYP-D3(BJ)": 9.24, "CCSD(T)": 9.24}, "agreement": "They agree on its sign, and span 0.49 eV (5% of ωB97M-V's).", "of_which_eV": {"spin–orbit": -0.12}}, "adiabatic_ionisation_energy": {"eV": {"ωB97M-V": 9.24, "PBE0-D3(BJ)": 9.01, "r²SCAN-D4": 8.74, "B2GP-PLYP-D3(BJ)": 9.0, "CCSD(T)": 9.14}, "agreement": "They agree on its sign, and span 0.50 eV (5% of ωB97M-V's).", "of_which_eV": {"zero-point": 0.0, "spin–orbit": -0.02}}, "the_ion's_relaxation_from_the_neutral's_structure_in_ωB97M-V_eV": -0.2, "the_orbital_that_is_emptied_in_ωB97M-V": {"percent_on": {"Ir 5d": 67, "Cl 3p": 29}, "rms_radius_Å": 1.6, "without_that_electron_it_is_a": "doublet"}}, "attachment": {"vertical_electron_affinity": {"eV": {"ωB97M-V": 2.15, "PBE0-D3(BJ)": 2.07, "r²SCAN-D4": 1.97, "B2GP-PLYP-D3(BJ)": 2.01, "CCSD(T)": 2.1}, "agreement": "They agree on its sign, and span 0.18 eV (8% of ωB97M-V's).", "of_which_eV": {"spin–orbit": 0.02}}, "adiabatic_electron_affinity": {"eV": {"ωB97M-V": 3.06, "PBE0-D3(BJ)": 2.84, "r²SCAN-D4": 2.74, "B2GP-PLYP-D3(BJ)": 2.84, "CCSD(T)": 2.97}, "agreement": "They agree on its sign, and span 0.32 eV (10% of ωB97M-V's).", "of_which_eV": {"zero-point": 0.02, "spin–orbit": -0.02}}, "anion's_vertical_detachment_energy": {"eV": {"ωB97M-V": 3.3, "PBE0-D3(BJ)": 3.13, "r²SCAN-D4": 2.96, "B2GP-PLYP-D3(BJ)": 3.27, "CCSD(T)": 3.29}, "agreement": "They agree on its sign, and span 0.34 eV (10% of ωB97M-V's).", "of_which_eV": {"spin–orbit": -0.22}}, "the_ion's_relaxation_from_the_neutral's_structure_in_ωB97M-V_eV": -0.93, "the_extra_electron's_orbital_in_the_relaxed_anion_in_ωB97M-V": {"percent_on": {"Ir 5d": 71, "Cl 3p": 14, "Ir 6s": 9}, "rms_radius_Å": 1.5, "without_that_electron_it_is_a": "triplet"}}, "breaking": {"a_threshold_is": "The least energy that an electron has to bring, for two parts at rest in their lowest forms. An ion can appear later than that, since no barrier or rate of breaking is calculated, and attachment happens only at the molecule's resonances, which aren't calculated either. A negative threshold means that the step gives out energy. To break a bond into neutrals or an ion pair, an electron usually has to excite the molecule first, which can take several eV more than the energy given. Only the breaks that are listed were calculated, and another, such as one within a ligand or the loss of H2 or HX, may need less.", "breaks": [{"parts": [{"species": "IrCl(OH)", "name": "chloro(hydroxo)iridium", "spins": {"IrCl(OH)": "quartet", "IrCl(OH)⁺": "singlet", "IrCl(OH)⁻": "triplet"}, "in_ωB97M-V_eV": {"adiabatic ionisation energy": 9.5, "adiabatic electron affinity": 2.46}}, {"species": "Cl", "name": "chlorine atom", "spins": {"Cl": "doublet", "Cl⁺": "triplet", "Cl⁻": "singlet"}, "in_ωB97M-V_eV": {"adiabatic ionisation energy": 12.99, "adiabatic electron affinity": 3.59}}], "thresholds": [{"bond dissociation energy at 0 K": "IrCl2(OH) → IrCl(OH) + Cl", "eV": {"ωB97M-V": 2.61, "PBE0-D3(BJ)": 2.79, "r²SCAN-D4": 2.89, "B2GP-PLYP-D3(BJ)": 2.79, "CCSD(T)": 2.7}, "agreement": "They agree on its sign, and span 0.28 eV (11% of ωB97M-V's).", "of_which_eV": {"zero-point": -0.09, "spin–orbit": -0.15}}, {"dissociative ionisation": "e⁻ + IrCl2(OH) → IrCl(OH)⁺ + Cl + 2 e⁻", "eV": {"ωB97M-V": 12.11, "PBE0-D3(BJ)": 12.15, "r²SCAN-D4": 12.07, "B2GP-PLYP-D3(BJ)": 12.16, "CCSD(T)": 12.08}, "agreement": "They agree on its sign, and span 0.09 eV (1% of ωB97M-V's).", "of_which_eV": {"zero-point": -0.07, "spin–orbit": -0.33}, "dissociation_energy_of_IrCl2(OH)⁺_into_these_in_ωB97M-V_eV": 2.88}, {"dissociative ionisation": "e⁻ + IrCl2(OH) → IrCl(OH) + Cl⁺ + 2 e⁻", "eV": {"ωB97M-V": 15.6, "PBE0-D3(BJ)": 15.77, "r²SCAN-D4": 15.92, "B2GP-PLYP-D3(BJ)": 15.68, "CCSD(T)": 15.6}, "agreement": "They agree on its sign, and span 0.32 eV (2% of ωB97M-V's).", "of_which_eV": {"zero-point": -0.09, "spin–orbit": -0.12}, "dissociation_energy_of_IrCl2(OH)⁺_into_these_in_ωB97M-V_eV": 6.36}, {"dissociative attachment": "e⁻ + IrCl2(OH) → IrCl(OH)⁻ + Cl", "eV": {"ωB97M-V": 0.16, "PBE0-D3(BJ)": 0.39, "r²SCAN-D4": 0.53, "B2GP-PLYP-D3(BJ)": 0.27, "CCSD(T)": 0.12}, "agreement": "They agree on its sign, and span 0.41 eV (256% of ωB97M-V's).", "of_which_eV": {"zero-point": -0.1, "spin–orbit": -0.03}, "dissociation_energy_of_IrCl2(OH)⁻_into_these_in_ωB97M-V_eV": 3.22}, {"dissociative attachment": "e⁻ + IrCl2(OH) → IrCl(OH) + Cl⁻", "eV": {"ωB97M-V": -0.97, "PBE0-D3(BJ)": -0.73, "r²SCAN-D4": -0.68, "B2GP-PLYP-D3(BJ)": -0.72, "CCSD(T)": -0.82}, "agreement": "They agree on its sign, and span 0.29 eV (30% of ωB97M-V's).", "of_which_eV": {"zero-point": -0.09, "spin–orbit": -0.11}, "dissociation_energy_of_IrCl2(OH)⁻_into_these_in_ωB97M-V_eV": 2.09}, {"ion pair": "e⁻ + IrCl2(OH) → IrCl(OH)⁺ + Cl⁻ + e⁻", "eV": {"ωB97M-V": 8.53, "PBE0-D3(BJ)": 8.63, "r²SCAN-D4": 8.5, "B2GP-PLYP-D3(BJ)": 8.65, "CCSD(T)": 8.56}, "agreement": "They agree on its sign, and span 0.15 eV (2% of ωB97M-V's).", "of_which_eV": {"zero-point": -0.07, "spin–orbit": -0.29}}]}, {"parts": [{"species": "IrCl2", "name": "iridium dichloride", "spins": {"IrCl2": "quartet", "IrCl2⁺": "quintet", "IrCl2⁻": "triplet"}, "in_ωB97M-V_eV": {"adiabatic ionisation energy": 10.08, "adiabatic electron affinity": 3.04}}, {"species": "OH", "name": "hydroxyl radical", "spins": {"OH": "doublet", "OH⁺": "triplet", "OH⁻": "singlet"}, "in_ωB97M-V_eV": {"adiabatic ionisation energy": 12.98, "adiabatic electron affinity": 1.7}}], "thresholds": [{"bond dissociation energy at 0 K": "IrCl2(OH) → IrCl2 + OH", "eV": {"ωB97M-V": 2.47, "PBE0-D3(BJ)": 2.58, "r²SCAN-D4": 2.69, "B2GP-PLYP-D3(BJ)": 2.69, "CCSD(T)": 2.61}, "agreement": "They agree on its sign, and span 0.22 eV (9% of ωB97M-V's).", "of_which_eV": {"zero-point": -0.16, "spin–orbit": -0.1}}, {"dissociative ionisation": "e⁻ + IrCl2(OH) → IrCl2⁺ + OH + 2 e⁻", "eV": {"ωB97M-V": 12.55, "PBE0-D3(BJ)": 12.35, "r²SCAN-D4": 12.4, "B2GP-PLYP-D3(BJ)": 12.58, "CCSD(T)": 12.58}, "agreement": "They agree on its sign, and span 0.23 eV (2% of ωB97M-V's).", "of_which_eV": {"zero-point": -0.16, "spin–orbit": -0.11}, "dissociation_energy_of_IrCl2(OH)⁺_into_these_in_ωB97M-V_eV": 3.31}, {"dissociative ionisation": "e⁻ + IrCl2(OH) → IrCl2 + OH⁺ + 2 e⁻", "eV": {"ωB97M-V": 15.45, "PBE0-D3(BJ)": 15.53, "r²SCAN-D4": 15.68, "B2GP-PLYP-D3(BJ)": 15.62, "CCSD(T)": 15.53}, "agreement": "They agree on its sign, and span 0.23 eV (1% of ωB97M-V's).", "of_which_eV": {"zero-point": -0.2, "spin–orbit": -0.1}, "dissociation_energy_of_IrCl2(OH)⁺_into_these_in_ωB97M-V_eV": 6.21}, {"dissociative attachment": "e⁻ + IrCl2(OH) → IrCl2⁻ + OH", "eV": {"ωB97M-V": -0.57, "PBE0-D3(BJ)": -0.36, "r²SCAN-D4": -0.2, "B2GP-PLYP-D3(BJ)": -0.37, "CCSD(T)": -0.46}, "agreement": "They agree on its sign, and span 0.37 eV (65% of ωB97M-V's).", "of_which_eV": {"zero-point": -0.17, "spin–orbit": -0.1}, "dissociation_energy_of_IrCl2(OH)⁻_into_these_in_ωB97M-V_eV": 2.49}, {"dissociative attachment": "e⁻ + IrCl2(OH) → IrCl2 + OH⁻", "eV": {"ωB97M-V": 0.77, "PBE0-D3(BJ)": 1.0, "r²SCAN-D4": 1.08, "B2GP-PLYP-D3(BJ)": 0.95, "CCSD(T)": 0.83}, "agreement": "They agree on its sign, and span 0.31 eV (40% of ωB97M-V's).", "of_which_eV": {"zero-point": -0.16, "spin–orbit": -0.1}, "dissociation_energy_of_IrCl2(OH)⁻_into_these_in_ωB97M-V_eV": 3.83}, {"ion pair": "e⁻ + IrCl2(OH) → IrCl2⁺ + OH⁻ + e⁻", "eV": {"ωB97M-V": 10.84, "PBE0-D3(BJ)": 10.77, "r²SCAN-D4": 10.79, "B2GP-PLYP-D3(BJ)": 10.84, "CCSD(T)": 10.8}, "agreement": "They agree on its sign, and span 0.07 eV (1% of ωB97M-V's).", "of_which_eV": {"zero-point": -0.16, "spin–orbit": -0.11}}]}], "notes": ["In ωB97M-V the lowest dissociative ionisation here is e⁻ + IrCl2(OH) → IrCl(OH)⁺ + Cl + 2 e⁻, at 12.11 eV. It's the lowest in the other methods too.", "In ωB97M-V the lowest dissociative attachment here is e⁻ + IrCl2(OH) → IrCl(OH) + Cl⁻, at -0.97 eV. It's the lowest in the other methods too."]}, "structures": [{"species": "IrCl2(OH)", "spin": "singlet", "spins_relaxed": ["singlet", "triplet", "quintet"], "electronic_energies_of_other_low_spins_over_this_one_eV": {"triplet": {"ωB97M-V": 0.14, "PBE0-D3(BJ)": 0.1, "r²SCAN-D4": 0.01, "B2GP-PLYP-D3(BJ)": 0.21}}, "starts_relaxed": {"by the learned potential": 58, "by DFT": 15}, "in_ωB97X-D3(BJ)": {"parts": [{"part": "Ir", "count": 1, "Hirshfeld_charge_e": 0.27}, {"part": "Cl", "count": 2, "distances_Å": {"Ir–Cl": 2.173}, "Hirshfeld_charge_e": -0.12}, {"part": "OH", "count": 1, "distances_Å": {"Ir–O": 1.816}, "Hirshfeld_charge_e": -0.03}], "angles_degrees": {"Cl–Ir–Cl": [112], "Cl–Ir–O": [121]}, "zero_point_energy_eV": 0.456, "harmonic_wavenumbers_cm⁻¹": "70 119 144 423 434 663 768 978 3756", "atoms_Å": "Ir 0.000 0.000 0.000; Cl -1.528 1.393 -0.671; Cl 0.778 0.529 1.959; O 0.998 -0.950 -1.183; H 1.691 -0.431 -1.619"}}, {"species": "IrCl2(OH)⁺", "spin": "doublet", "⟨S²⟩_in_ωB97M-V": 0.76, "spins_relaxed": ["doublet", "quartet", "sextet"], "electronic_energies_of_other_low_spins_over_this_one_eV": {"quartet": {"ωB97M-V": 0.38, "PBE0-D3(BJ)": 0.37, "r²SCAN-D4": 0.38, "B2GP-PLYP-D3(BJ)": 0.46}}, "starts_relaxed": {"by the learned potential": 48, "by DFT": 15}, "in_ωB97X-D3(BJ)": {"parts": [{"part": "Ir", "count": 1, "Hirshfeld_charge_e": 0.55, "Hirshfeld_spin": 0.68}, {"part": "Cl", "count": 2, "distances_Å": {"Ir–Cl": 2.104}, "Hirshfeld_charge_e": 0.17, "Hirshfeld_spin": 0.17}, {"part": "OH", "count": 1, "distances_Å": {"Ir–O": 1.795}, "Hirshfeld_charge_e": 0.11, "Hirshfeld_spin": -0.01}], "angles_degrees": {"Cl–Ir–Cl": [124], "Cl–Ir–O": [117, 118]}, "zero_point_energy_eV": 0.46, "harmonic_wavenumbers_cm⁻¹": "82 94 121 436 482 681 825 1047 3655", "atoms_Å": "Ir 0.000 0.000 0.000; Cl -1.555 1.192 -0.768; Cl 0.664 0.066 1.998; O 0.991 -0.941 -1.164; H 1.736 -0.444 -1.558"}}, {"species": "IrCl2(OH)⁻", "spin": "doublet", "⟨S²⟩_in_ωB97M-V": 0.76, "spins_relaxed": ["doublet", "quartet"], "electronic_energies_of_other_low_spins_over_this_one_eV": {"quartet": {"ωB97M-V": 0.39, "PBE0-D3(BJ)": 0.36, "r²SCAN-D4": 0.31, "B2GP-PLYP-D3(BJ)": 0.43}}, "starts_relaxed": {"by the learned potential": 44, "by DFT": 15}, "in_ωB97X-D3(BJ)": {"parts": [{"part": "Ir", "count": 1, "Hirshfeld_charge_e": 0.02, "Hirshfeld_spin": 0.81}, {"part": "Cl", "count": 1, "distances_Å": {"Ir–Cl": 2.306}, "Hirshfeld_charge_e": -0.4, "Hirshfeld_spin": 0.07}, {"part": "Cl", "count": 1, "distances_Å": {"Ir–Cl": 2.26}, "Hirshfeld_charge_e": -0.33, "Hirshfeld_spin": -0.01}, {"part": "OH", "count": 1, "distances_Å": {"Ir–O": 1.923}, "Hirshfeld_charge_e": -0.29, "Hirshfeld_spin": 0.13}], "angles_degrees": {"Cl–Ir–Cl": [106], "Cl–Ir–O": [87, 166]}, "zero_point_energy_eV": 0.435, "harmonic_wavenumbers_cm⁻¹": "71 112 237 324 371 498 634 993 3780", "atoms_Å": "Ir 0.000 0.000 0.000; Cl -1.978 1.160 0.236; Cl 0.974 -0.002 2.039; O 1.514 -1.003 -0.630; H 2.130 -1.138 0.102"}}], "notes_on_the_results": {"doubts": ["The spin–orbit shift, which is only rough for a transition metal's ions, is 0.33 eV for e⁻ + IrCl2(OH) → IrCl(OH)⁺ + Cl + 2 e⁻.", "The triplet of IrCl2(OH) lies too close to its singlet to be sure of its spin.", "The triplet of IrCl(OH)⁺ lies too close to its singlet to be sure of its spin.", "The methods disagree on the spin of IrCl(OH)⁺: the quintet is lower in PBE0-D3(BJ), by up to 0.07 eV. The relaxed IrCl(OH)⁺ is taken as the singlet in every method.", "In ωB97M-V, IrCl(OH)⁺ is a mixture of spins (⟨S²⟩ is 0.53, against 0.00 for a pure singlet), and no energy is corrected for that.", "In B2GP-PLYP-D3(BJ), IrCl2(OH)⁺ at the neutral's structure slid away from the electronic state that it started in.", "In the reference determinant of B2GP-PLYP-D3(BJ), IrCl2(OH)⁻ at the neutral's structure is a mixture of spins (⟨S²⟩ is 0.92, against 0.75 for a pure doublet), which makes B2GP-PLYP-D3(BJ) less sure."]}, "run_times": ["search over shapes, conformers and spins, with the learned potential OrbMol-v2, 2 runs (4 to 5 atoms): 21 to 30 s each on 4 vCPUs (AMD EPYC).", "ωB97X-D3(BJ) relaxations of a neutral species, with its vibrations, and its single points in four functionals and with spin–orbit coupling, and its ions at that structure, its Hartree–Fock orbitals and its dipole in small fields, in PySCF, 5 runs (1 to 5 atoms): 20 to 1,230 s each on 4 vCPUs (AMD EPYC, Intel Xeon).", "CCSD(T) in a quadruple-zeta basis, in PySCF, 6 runs (5 atoms): 163 to 1,857 s each on 16 vCPUs (AMD EPYC, Intel Xeon).", "search over the ions' shapes, conformers and spins, with the learned potential OrbMol-v2, 3 runs (3 to 5 atoms): 23 to 40 s each on 4 vCPUs (AMD EPYC).", "ωB97X-D3(BJ) relaxations of a cation, with its vibrations, and its single points in four functionals and with spin–orbit coupling, in PySCF, 5 runs (1 to 5 atoms): 14 to 1,576 s each on 4 vCPUs (AMD EPYC, Intel Xeon).", "ωB97X-D3(BJ) relaxations of an anion, with its vibrations, and its single points in four functionals and with spin–orbit coupling, in PySCF, 5 runs (1 to 5 atoms): 13 to 2,236 s each on 4 vCPUs (AMD EPYC).", "CCSD(T) in a quadruple-zeta basis, in PySCF, 12 runs (3 to 4 atoms): 242 to 863 s each on 8 vCPUs (AMD EPYC, Intel Xeon).", "CCSD(T) in a quadruple-zeta basis, in PySCF, 6 runs (1 to 2 atoms): 6 to 10 s each on 4 vCPUs (AMD EPYC).", "a repeat of a neutral's Hartree–Fock orbitals, in PySCF (5 atoms): 13 s on 16 vCPUs (AMD EPYC)."]}